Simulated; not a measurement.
{"formula": "Ga2O3", "space_group": "C2/m", "property": "elastic stiffness", "method": {"name": "r²SCAN, from the stresses under strains of about 1% with the atoms relaxed, at 0 K", "program": "dft", "known_error": "In our tests of r²SCAN on semiconductors and insulators without moments, the bulk modulus was typically 6% from the measured one (167 crystals), and the shear modulus 4%, mostly too high (57)."}, "notes": ["The constants are the independent ones, in Voigt's notation, with x along a and y in the plane of a and b.", "The first three moduli are a polycrystal's, as Hill's means of Reuss's and Voigt's bounds, and they give the sound speeds and the Debye temperature. The hydrostatic bulk modulus is a single crystal's, in the limit of zero pressure. The minimum conductivity is Cahill's estimate of what vibrations alone would carry in the same solid fully disordered, at high temperature, and isn't the crystal's.", "An elastically stable crystal can still have unstable vibrations.", "The remaining notes are on the crystal's structure and ground state.", "The gap in r²SCAN is typically 20 to 30% too narrow, by our tests."], "structure": {"cell": {"a": 12.257, "b": 3.039, "c": 5.808, "beta": 103.8}, "sites": [["Ga", "4i", 0.0905, 0, 0.2948], ["Ga", "4i", 0.3413, 0, 0.1855], ["O", "4i", 0.1642, 0, 0.6091], ["O", "4i", 0.1733, 0, 0.0635], ["O", "4i", 0.4963, 0, 0.7562]], "relaxed_in": "r²SCAN", "starting_structure": "a measured one from the Crystallography Open Database"}, "values": {"bulk_modulus_GPa": 182, "shear_modulus_GPa": 79.6, "young_modulus_GPa": 208, "poisson_ratio": 0.31, "elastically_stable": true, "elastic_constants_GPa": {"C11": 245, "C12": 126, "C13": 138, "C22": 354, "C23": 83.9, "C33": 356, "C44": 54.5, "C55": 74.4, "C66": 99.2, "C15": -19.2, "C25": 13.1, "C35": 8.9, "C46": 19.1}, "density_g_per_cm3": 5.93, "hydrostatic_bulk_modulus_GPa": 181, "bulk_modulus_bounds_GPa": [181, 183], "shear_modulus_bounds_GPa": [73.1, 86.1], "universal_anisotropy_index": 0.9, "bulk_over_shear_modulus": 2.29, "young_moduli_along_x_y_z_GPa": [156, 282, 273], "linear_compressibilities_along_x_y_z_per_TPa": [2.44, 1.59, 1.48], "longitudinal_sound_speed_km_per_s": 6.98, "transverse_sound_speed_km_per_s": 3.67, "mean_sound_speed_km_per_s": 4.1, "debye_temperature_K": 557, "minimum_lattice_thermal_conductivity_W_per_m_K": 1.7}, "measured": ["The measured bulk modulus is 182.6 GPa, by resonant ultrasound spectroscopy, on a single crystal (Adachi et al., Journal of Applied Physics, 2018).", "The measured isotropic shear modulus is 79.9 GPa, from the averaged elastic constants, on a single crystal (Adachi et al., Journal of Applied Physics, 2018).", "The measured isotropic Young's modulus is 209.3 GPa, from the averaged elastic constants, on a single crystal (Adachi et al., Journal of Applied Physics, 2018).", "The measured isotropic Poisson's ratio is 0.31, from the averaged elastic constants, on a single crystal (Adachi et al., Journal of Applied Physics, 2018).", "The measured hardness is 8.8 GPa, a Vickers hardness, at room temperature, from the size of indents, on a single crystal (Butenko et al., Materials Physics and Mechanics, 2023).", "The measured Debye temperature is 562 K, from the elastic constants, on a single crystal (Adachi et al., Journal of Applied Physics, 2018).", "Crystals usually soften as they warm, so a modulus that is measured at room temperature tends to lie below the true one at 0 K.", "A hardness depends on the load, and on the sample's defects and grain size.", "Measured: Debye temperature 738 K.", "Measured: Poisson's ratio 0.295 (β, Voigt average from measured single-crystal stiffnesses).", "Measured: Poisson's ratio 0.295 (β, single crystal).", "Measured: Young's modulus 228 GPa (β, Voigt average from measured single-crystal stiffnesses).", "Measured: Young's modulus 261 GPa (β, single crystal, nanomechanical resonators).", "Measured: bulk modulus 185 GPa (β, Voigt average from measured single-crystal stiffnesses).", "Measured: bulk modulus 202 GPa (β).", "Measured: density 5.88 g/cm³ (beta).", "Measured: density 5.88 g/cm³ (β, X-ray density).", "Measured: shear modulus 88 GPa (β, single crystal)."], "ground_state": {"method": "r²SCAN", "program": "dft", "energy_above_hull_meV_per_atom": 0, "magnetic_order": "none"}, "run_times": {"this_property": ["r²SCAN relaxation in a fixed cell for the elastic constants, 9 runs (10 atoms, 200 k-points): from 9 s (2 steps) to 66 s (6 steps) on 16 vCPUs, summing to 3.6 min."]}}